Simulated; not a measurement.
{"formula": "ZrRuAl2", "space_group": "P4/mmm", "property": "plasma frequency and Fermi velocity", "method": {"name": "r²SCAN", "program": "The DFT code and BoltzTraP2 26.3.1", "known_error": "In our tests on 28 metals, its plasma frequencies missed the measured ones by 13% in the median and were mostly too high, most of all in the magnets Fe and FeSn, at 1.7 and 2.6 times the measured."}, "notes": ["BoltzTraP2 interpolated the bands from 288 irreducible k-points. The sums over the Fermi surface are at 300 K, without spin–orbit coupling. The plasma frequency is Drude's, unscreened. All electrons are taken to have one mean free path λ, which isn't calculated. Correlations that make electrons heavier are left out."], "values": {"plasma_frequency_eV": 5.13, "rms_fermi_velocity_1e5_m_per_s": 4.77, "resistivity_times_mean_free_path_1e-16_ohm_m2": 9.71, "lowest_plasma_frequency_eV": 4.62, "highest_plasma_frequency_eV": 5.36, "resistivity_times_mean_free_path_along_best_axis_1e-16_ohm_m2": 8.94, "resistivity_times_mean_free_path_along_worst_axis_1e-16_ohm_m2": 11.7}, "structure": {"cell": {"a": 3.054, "c": 6.945}, "sites": [["Zr", "1a", 0, 0, 0], ["Ru", "1b", 0, 0, 0.5], ["Al", "2h", 0.5, 0.5, 0.3026]], "relaxed_in": "r²SCAN", "starting_structure": "a calculated one from the Alexandria database"}, "ground_state": {"method": "r²SCAN", "program": "dft", "energy_above_hull_meV_per_atom": 100, "magnetic_order": "none"}, "notes_on_the_results": {"notes": ["The plasma frequency is 5.36 eV in the ab plane and 4.62 along c, with a root mean square of 5.13. On their own k-mesh, these sums have 0.72 states per eV and atom at the Fermi level.", "The resistivity times λ is 8.94 × 10⁻¹⁶ Ω m² in the ab plane and 11.7 along c, with a harmonic mean of 9.71."]}, "run_times": {"this_property": ["r²SCAN single point with band energies, 3 runs (4 atoms, 648 k-points): from 8 s (bands at 126 k-points) to 8 s (bands at 320 k-points) on 4 vCPUs, summing to 24 s.", "BoltzTraP2, band interpolation and Boltzmann transport, 2 runs (4 atoms, 3 bands): 6 s (126 irreducible k-points) and 6 s (288 irreducible k-points) on 4 vCPUs (AMD EPYC).", "Together these used 2.4 vCPU-minutes."]}}